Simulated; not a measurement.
{"material": "amorphous SiO₂/largely crystalline HfO₂ with an oxide layer of 50% Ga and 50% Po", "family": "dipole layers between amorphous silica and largely crystalline hafnia", "design": {"dopant": "Ga", "codopant": "Po", "share": 50}, "added_cations_1e14_per_cm2": {"Ga": 3.63, "Po": 3.63}, "method": "Learned potentials made this structure. NEP89 quenched the two films, and PET-MAD relaxed them, and then, with every mass set to 25 u, melted the middle of the stack at 5000 K, held it at 3200 K for 4.5 ps, cooled it to 1400 K in 9 ps and then to 100 K, and relaxed it. r²SCAN at 500 eV (PAW, Γ point, dipole correction) then relaxed it for up to 12 steps, towards 0.12 eV/Å. Atoms tagged 0 stayed where the potentials put them, and those tagged 2 moved as one body. The undoped stacks' and crystalline oxides' values were calculated beforehand in the DFT code, with the same PAW files. A threshold shift is the vacuum step of a blank, which is the same stack with a layer of HfO₂, less this stack's.", "check_against_measurements": "This method missed its check: for six elements, differences between mean shifts were 0.32 V off, where 0.25 was allowed and predicting no change gives 0.44. That supports a large change's direction, and not its size. The other quantities are unchecked. No measured shift was compared for Ga. No measured shift was compared for Po.", "limits": "There is no silicon channel, gate metal or fixed charge, and the layer was put at the interface by hand. The potentials have no explicit long-range electrostatics. PET-MAD's energies favour large dipoles more than r²SCAN's do, so it probably exaggerates differences between layers. The slab's free faces can set its gap. The melt's height is fixed by an assumed volume for each oxide, which the added thickness mostly repeats.", "note": "This is one small glass. Its step scatters from glass to glass by 0.6 to 1.2 V, depending on the layer, so only the mean of many is a prediction. A state's shares are as the DFT code divides it among the atoms, and another division would give other shares.", "zero_of_the_shifts": "The blank only adds HfO₂ to HfO₂, which should shift nothing, yet its vacuum step lies 0.26 ± 0.05 V from that of the stack with no layer, for an unknown cause. So the zero of these shifts is unsure by about that much, and those from the blank were mostly more negative than the measured ones.", "threshold_shift_of_all_cells_V": {"mean": -0.516, "standard_error": 0.066, "cells": 127, "mean_from_the_stack_with_no_layer": -0.252}, "r2SCAN": {"vacuum_step_hafnia_less_silica_eV": -1.888, "slab_gap_eV": 3.384, "highest_filled_state_shares": {"O": 0.95, "Si": 0.01, "Hf": 0.02, "Po": 0.01, "Ga": 0.02}, "lowest_empty_state_shares": {"O": 0.46, "Si": 0.01, "Hf": 0.04, "Po": 0.47, "Ga": 0.01}, "threshold_shift_V": 1.114, "largest_force_left_eV_per_angstrom": 0.097, "dopants": {"Ga": {"effective_coordination_number": 3.9, "oxygen_bond_angstrom": 1.848, "share_of_its_oxygens_on_Si": 0.47, "share_of_its_oxygens_on_Hf": 0.4}, "Po": {"effective_coordination_number": 4.35, "oxygen_bond_angstrom": 2.145, "share_of_its_oxygens_on_Si": 0.11, "share_of_its_oxygens_on_Hf": 0.78}}, "Si_O_Si_bridges": 40, "oxygens_on_one_Si": 16, "O_O_bonds": 0}, "structure_from_the_learned_potentials": {"cell_angstrom": [10.5, 10.5, 29.0], "elements": "O O O O O O Si O O O O Si O Si O O O O O O Si Si O O O Si O O Si Si O O Si O O O Si Si O O O Si O Si O Si O O O O O Si Si Si O O Si Si O Si O Si O Si O O O Si O O O Si O O O Hf O O O Hf Hf Hf O O O Hf Hf O O O O O O O O O O O Hf O O Hf O Hf O Hf O O Hf Hf O O Hf O O Hf Hf Hf O O O O O Hf Hf Hf O O O O O O Hf O O O Hf Hf O O Hf Hf O O Po O Po O Po Ga O O O Po O O O O Ga O Ga O O O Ga O", "tags": "1000110101101101010001000110101111010011010010111001100011011011001000101211222212112122121222211111122121122121211221122221211112122112111222121111111111111111111111", "positions_angstrom": [[0.151, 2.867, 14.618], [0.661, 9.747, 8.092], [6.392, 0.08, 5.828], [7.056, 6.276, 7.717], [9.998, 2.3, 11.691], [6.458, 4.488, 9.467], [3.548, 4.322, 8.339], [8.458, 2.82, 16.119], [1.014, 5.761, 5.469], [9.816, 8.065, 10.186], [3.164, 7.349, 11.823], [2.032, 4.522, 5.768], [4.282, 8.578, 9.616], [9.885, 8.647, 11.731], [0.21, 8.219, 5.974], [8.605, 2.244, 9.43], [8.786, 9.761, 6.817], [3.916, 5.39, 9.508], [6.623, 9.384, 8.242], [3.448, 2.837, 8.986], [7.683, 5.137, 8.648], [3.319, 8.697, 10.94], [4.848, 4.446, 7.37], [6.923, 8.059, 5.892], [3.56, 4.6, 5.116], [10.18, 6.568, 9.507], [5.37, 4.97, 11.668], [0.083, 6.417, 7.881], [1.592, 10.183, 9.301], [8.781, 2.547, 7.842], [3.49, 0.097, 14.594], [1.86, 5.042, 13.096], [5.895, 8.589, 9.55], [1.842, 8.926, 10.267], [0.452, 0.403, 5.714], [0.214, 7.627, 12.677], [10.4, 6.648, 6.271], [6.131, 1.59, 6.395], [0.854, 5.915, 10.376], [2.106, 7.922, 14.87], [1.228, 3.154, 5.319], [9.595, 1.896, 15.338], [7.602, 1.926, 6.954], [0.953, 1.858, 6.28], [0.077, 10.13, 12.02], [5.069, 4.354, 5.763], [8.772, 5.762, 9.667], [8.382, 8.872, 12.332], [7.645, 3.42, 11.756], [2.431, 1.623, 6.89], [10.278, 2.245, 7.334], [0.588, 1.104, 11.599], [8.502, 2.224, 11.055], [3.51, 1.493, 8.082], [5.62, 2.829, 5.443], [5.017, 1.381, 7.548], [7.222, 9.98, 12.036], [6.156, 3.658, 12.34], [8.871, 6.285, 5.784], [5.412, 5.552, 10.143], [0.947, 0.967, 10.034], [7.275, 6.494, 6.126], [6.122, 6.998, 9.956], [9.224, 6.221, 16.404], [2.263, 4.556, 7.38], [8.531, 4.134, 7.71], [7.888, 0.808, 11.431], [10.399, 9.663, 6.647], [6.222, 5.468, 5.371], [3.064, 0.186, 8.891], [9.357, 7.603, 15.536], [7.186, 9.444, 6.706], [2.42, 4.039, 17.762], [4.082, 10.152, 23.871], [5.42, 6.803, 17.967], [9.469, 7.765, 19.687], [9.318, 2.506, 21.87], [7.578, 7.712, 23.826], [7.584, 10.155, 23.874], [5.83, 3.753, 23.454], [5.953, 2.811, 19.662], [7.581, 1.095, 22.349], [9.244, 1.464, 18.282], [3.339, 3.156, 14.051], [4.08, 2.459, 23.821], [0.846, 5.337, 18.087], [4.085, 6.339, 22.348], [9.331, 10.475, 22.06], [10.43, 0.754, 16.23], [4.079, 4.902, 23.879], [0.779, 9.021, 19.644], [2.324, 2.499, 21.868], [0.585, 4.899, 23.884], [9.326, 7.753, 21.868], [5.833, 10.476, 22.056], [7.507, 1.253, 20.194], [7.742, 5.648, 16.116], [4.11, 1.29, 20.169], [4.316, 10.489, 18.417], [6.245, 9.36, 18.805], [9.487, 6.592, 18.035], [5.834, 9.004, 23.446], [5.827, 2.503, 21.866], [4.166, 5.112, 18.053], [7.58, 4.904, 23.883], [0.336, 0.067, 18.238], [4.515, 9.199, 16.781], [0.575, 2.457, 23.824], [9.328, 3.754, 23.458], [5.714, 7.707, 19.784], [5.833, 5.224, 22.064], [4.196, 3.883, 19.72], [7.581, 6.342, 22.354], [4.102, 6.5, 20.24], [0.221, 3.898, 19.296], [2.335, 9.001, 23.446], [0.585, 6.336, 22.351], [7.577, 0.302, 18.224], [0.609, 6.492, 20.15], [2.34, 7.748, 21.862], [7.574, 2.461, 23.826], [4.088, 7.71, 23.819], [9.333, 5.227, 22.071], [2.328, 7.758, 19.766], [4.081, 1.09, 22.346], [9.222, 2.721, 19.827], [5.948, 2.058, 15.274], [7.592, 7.021, 20.175], [0.904, 9.005, 17.051], [0.59, 7.707, 23.818], [9.009, 9.419, 18.65], [2.333, 5.221, 22.061], [9.332, 9.006, 23.451], [3.898, 9.018, 19.684], [0.517, 1.274, 20.171], [0.583, 10.148, 23.877], [6.672, 3.746, 15.975], [3.897, 1.077, 12.991], [5.792, 1.359, 18.178], [2.329, 10.473, 22.058], [0.58, 1.089, 22.351], [2.331, 3.753, 23.454], [0.028, 5.267, 16.28], [5.834, 7.752, 21.862], [4.025, 5.125, 14.029], [4.556, 4.933, 15.992], [6.258, 8.014, 16.369], [8.73, 1.017, 14.272], [2.373, 2.54, 19.544], [3.628, 8.883, 15.097], [2.406, 0.789, 18.17], [7.198, 10.117, 16.305], [1.855, 1.685, 12.488], [0.361, 8.988, 15.122], [6.107, 4.297, 13.884], [5.267, 2.342, 12.2], [6.263, 10.319, 13.311], [3.667, 10.036, 11.798], [7.006, 0.699, 14.774], [7.629, 3.849, 19.849], [1.506, 3.283, 13.586], [5.883, 3.924, 17.838], [5.037, 7.658, 14.767], [6.338, 9.415, 10.834], [1.513, 6.486, 11.977], [2.486, 6.563, 18.147]]}, "structure_after_r2SCAN": {"cell_angstrom": [10.5, 10.5, 29.0], "elements": "O O O O O O Si O O O O Si O Si O O O O O O Si Si O O O Si O O Si Si O O Si O O O Si Si O O O Si O Si O Si O O O O O Si Si Si O O Si Si O Si O Si O Si O O O Si O O O Si O O O Hf O O O Hf Hf Hf O O O Hf Hf O O O O O O O O O O O Hf O O Hf O Hf O Hf O O Hf Hf O O Hf O O Hf Hf Hf O O O O O Hf Hf Hf O O O O O O Hf O O O Hf Hf O O Hf Hf O O Po O Po O Po Ga O O O Po O O O O Ga O Ga O O O Ga O", "tags": "1000110101101101010001000110101111010011010010111001100011011011001000101211222212112122121222211111122121122121211221122221211112122112111222121111111111111111111111", "positions_angstrom": [[0.267, 2.644, 14.569], [0.661, 9.747, 8.092], [6.392, 0.08, 5.828], [7.056, 6.276, 7.717], [10.048, 2.238, 11.709], [6.463, 4.469, 9.461], [3.548, 4.322, 8.339], [8.581, 2.597, 16.086], [1.014, 5.761, 5.469], [9.855, 8.033, 10.174], [3.2, 7.292, 11.781], [2.032, 4.522, 5.768], [4.303, 8.564, 9.583], [9.938, 8.592, 11.715], [0.21, 8.219, 5.974], [8.637, 2.216, 9.427], [8.786, 9.761, 6.817], [3.919, 5.374, 9.524], [6.623, 9.384, 8.242], [3.448, 2.837, 8.986], [7.683, 5.137, 8.648], [3.344, 8.651, 10.91], [4.848, 4.446, 7.37], [6.923, 8.059, 5.892], [3.56, 4.6, 5.116], [10.196, 6.531, 9.498], [5.399, 4.905, 11.674], [0.083, 6.417, 7.881], [1.607, 10.158, 9.29], [8.781, 2.547, 7.842], [3.591, -0.068, 14.574], [1.93, 4.935, 13.059], [5.914, 8.558, 9.529], [1.868, 8.894, 10.247], [0.452, 0.403, 5.714], [0.265, 7.552, 12.649], [10.4, 6.648, 6.271], [6.131, 1.59, 6.395], [0.872, 5.861, 10.354], [2.225, 7.714, 14.684], [1.228, 3.154, 5.319], [9.727, 1.669, 15.306], [7.602, 1.926, 6.954], [0.953, 1.858, 6.28], [0.143, 10.06, 12.046], [5.069, 4.354, 5.763], [8.774, 5.754, 9.673], [8.438, 8.815, 12.323], [7.706, 3.379, 11.733], [2.431, 1.623, 6.89], [10.278, 2.245, 7.334], [0.638, 1.038, 11.607], [8.56, 2.174, 11.044], [3.51, 1.493, 8.082], [5.62, 2.829, 5.443], [5.017, 1.381, 7.548], [7.279, 9.917, 12.0], [6.212, 3.583, 12.301], [8.871, 6.285, 5.784], [5.417, 5.52, 10.152], [0.939, 0.918, 10.036], [7.275, 6.494, 6.126], [6.121, 6.969, 9.976], [9.38, 5.931, 16.283], [2.263, 4.556, 7.38], [8.531, 4.134, 7.71], [7.945, 0.762, 11.437], [10.399, 9.663, 6.647], [6.222, 5.468, 5.371], [3.064, 0.186, 8.891], [9.534, 7.303, 15.41], [7.186, 9.444, 6.706], [2.557, 3.674, 17.742], [4.203, 9.696, 23.759], [5.553, 6.484, 17.85], [9.592, 7.394, 19.577], [9.44, 2.05, 21.757], [7.7, 7.256, 23.713], [7.705, 9.699, 23.761], [5.951, 3.297, 23.341], [6.063, 2.42, 19.579], [7.702, 0.639, 22.236], [9.329, 1.089, 18.172], [3.412, 3.03, 14.031], [4.201, 2.003, 23.708], [0.962, 4.961, 17.999], [4.206, 5.883, 22.235], [9.452, 10.019, 21.947], [10.6, 0.534, 16.164], [4.2, 4.446, 23.767], [0.899, 8.628, 19.523], [2.446, 2.043, 21.756], [0.706, 4.443, 23.771], [9.448, 7.297, 21.756], [5.954, 10.02, 21.944], [7.622, 0.834, 20.091], [7.878, 5.394, 16.025], [4.226, 0.878, 20.078], [4.408, 10.134, 18.347], [6.347, 8.98, 18.684], [9.63, 6.266, 17.916], [5.955, 8.548, 23.333], [5.948, 2.047, 21.753], [4.279, 4.786, 18.048], [7.701, 4.448, 23.771], [0.454, -0.277, 18.109], [4.58, 8.879, 16.682], [0.696, 2.001, 23.712], [9.45, 3.298, 23.346], [5.84, 7.333, 19.669], [5.954, 4.768, 21.951], [4.3, 3.461, 19.667], [7.702, 5.886, 22.241], [4.232, 6.065, 20.083], [0.356, 3.481, 19.197], [2.456, 8.545, 23.334], [0.706, 5.88, 22.239], [7.68, -0.082, 18.136], [0.732, 6.079, 20.027], [2.462, 7.292, 21.749], [7.695, 2.005, 23.714], [4.21, 7.254, 23.707], [9.454, 4.771, 21.959], [2.436, 7.378, 19.661], [4.202, 0.634, 22.234], [9.342, 2.314, 19.73], [6.057, 1.858, 15.201], [7.716, 6.643, 20.049], [1.026, 8.7, 16.909], [0.711, 7.251, 23.706], [9.119, 9.037, 18.532], [2.454, 4.765, 21.949], [9.453, 8.55, 23.339], [4.016, 8.618, 19.587], [0.636, 0.885, 20.057], [0.704, 9.692, 23.764], [6.792, 3.525, 15.926], [3.998, 0.98, 13.001], [5.897, 0.994, 18.081], [2.45, 10.017, 21.945], [0.701, 0.633, 22.238], [2.452, 3.297, 23.341], [0.168, 4.947, 16.178], [5.955, 7.296, 21.749], [4.123, 4.968, 14.035], [4.649, 4.74, 15.969], [6.306, 7.717, 16.252], [8.845, 0.765, 14.272], [2.482, 2.166, 19.462], [3.737, 8.689, 14.949], [2.518, 0.436, 18.084], [7.271, 9.773, 16.2], [1.935, 1.589, 12.462], [0.475, 8.712, 14.987], [6.176, 4.173, 13.861], [5.324, 2.267, 12.156], [6.298, 10.214, 13.268], [3.722, 9.972, 11.778], [7.113, 0.477, 14.751], [7.75, 3.44, 19.789], [1.582, 3.178, 13.534], [5.994, 3.609, 17.788], [5.118, 7.424, 14.626], [6.4, 9.372, 10.798], [1.573, 6.391, 11.948], [2.572, 6.219, 18.024]]}, "run_times": ["melt and quench of 2 cells with the learned potential PET-MAD, 64 runs (166 atoms): 2,006 to 6,921 s each on 4 vCPUs (AMD EPYC, Intel Xeon).", "r²SCAN relaxation, 128 runs (166 atoms): 451 to 1,874 s each on 16 vCPUs (AMD EPYC, Intel Xeon).", "HSE06 single point, 4 runs (166 atoms): 658 to 1,834 s each on 16 vCPUs (AMD EPYC, Intel Xeon)."]}